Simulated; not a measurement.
{"formula": "Cs2K3TlF6", "space_group": "C2/m", "property": "band gap", "method": {"name": "HSE06, without phonons or spin–orbit coupling, but for the values that name the coupling", "program": "dft", "known_error": "In our tests on ten halides of Tl or Pb, HSE06 without spin–orbit coupling missed the measured gap by 0.3 eV on average, either way."}, "notes": ["The change that spin–orbit coupling makes to the gap is from HSE06 made self-consistent with it.", "In our tests on five halides of Tl or Pb, HSE06's gap with the coupling was 0.4 to 1.0 eV narrower than the measured one.", "Coordinates of k are in the reciprocal axes of the conventional cell."], "structure": {"cell": {"a": 17.279, "b": 3.938, "c": 7.952, "beta": 103.54}, "sites": [["Cs", "4i", 0.3335, 0, 0.1704], ["K", "2a", 0, 0, 0], ["K", "4i", 0.3357, 0, 0.6655], ["Tl", "2c", 0, 0, 0.5], ["F", "4i", 0.1576, 0, 0.1017], ["F", "4i", 0.1675, 0, 0.5602], ["F", "4i", 0.4939, 0, 0.7529]], "relaxed_in": "r²SCAN", "starting_structure": "a calculated one from the Alexandria database"}, "values": {"band_gap_eV": 5.37, "gap_type": "indirect, but nearly direct", "valence_top_at": "zone-boundary point k = (0.5, 0.5, −0.5)", "conduction_bottom_at": "zone-boundary point k = (0.5, 0.5, 0)", "least_direct_gap_eV": 5.39, "least_direct_gap_at": "zone-boundary point k = (0.5, 0.5, −0.5)", "band_gap_with_spin_orbit_eV": 5.1, "gap_type_with_spin_orbit": "direct, or nearly so", "least_direct_gap_with_spin_orbit_eV": 5.1}, "ground_state": {"method": "r²SCAN", "program": "dft", "energy_above_hull_meV_per_atom": 31, "band_gap_eV": 4.6, "band_gap_with_spin_orbit_eV": 4.31, "magnetic_order": "none"}, "run_times": {"this_property": ["HSE06 single point with band energies, 2 runs (12 atoms): 18 s (15 k-points, bands at 2 k-points) and 23 s (30 k-points, bands at 4 k-points) on 16 vCPUs (Intel Xeon).", "HSE06+SOC single point with band energies (12 atoms, 15 k-points, bands at 2 k-points): 80 s on 16 vCPUs (Intel Xeon).", "Together these used 32 vCPU-minutes."]}}